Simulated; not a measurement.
{"material": "amorphous SiO₂/largely crystalline HfO₂ with an oxide layer of 50% Ge and 50% Rb, at 3.6×10¹⁴ cations/cm²", "family": "thinner and thicker dipole layers between amorphous silica and largely crystalline hafnia", "design": {"dopant": "Rb", "codopant": "Ge", "share": 50, "cations": 4}, "added_cations_1e14_per_cm2": {"Ge": 1.81, "Rb": 1.81}, "method": "Learned potentials made this structure. NEP89 quenched the two films, and PET-MAD relaxed them, and then, with every mass set to 25 u, melted the middle of the stack at 5000 K, held it at 3200 K for 4.5 ps, cooled it to 1400 K in 9 ps and then to 100 K, and relaxed it. r²SCAN at 500 eV (PAW, Γ point, dipole correction) then relaxed it for up to 12 steps, towards 0.12 eV/Å. Atoms tagged 0 stayed where the potentials put them, and those tagged 2 moved as one body. The undoped stacks' and crystalline oxides' values were calculated beforehand in the DFT code, with the same PAW files. A threshold shift is the vacuum step of a blank, which is the same stack with a layer of HfO₂, less this stack's. The blank's layer has as many cations as this one. What HSE06 adds to the blank is taken from a blank with eight. No cell was tested for whether bonds still join the silica to the hafnia.", "check_against_measurements": "At this dose the method failed its check. With La, Al and Y, mean shifts from the blank were 0.165 V off, where predicting no shift gives 0.166, though the three came out in the measured order. From the stack with no layer, which wasn't the check's zero, they were 0.05 V off. The measured values were interpolated or scaled from other doses, and the other elements and quantities are unchecked at this one. No measured shift was compared for Ge. No measured shift was compared for Rb.", "limits": "There is no silicon channel, gate metal or fixed charge, and the layer was put at the interface by hand. The potentials have no explicit long-range electrostatics. PET-MAD's energies favour large dipoles more than r²SCAN's do, so it probably exaggerates differences between layers. The slab's free faces can set its gap. The melt's height is fixed by an assumed volume for each oxide, which the added thickness mostly repeats.", "note": "This is one small glass. Its step scatters from glass to glass by 0.6 to 1.2 V, depending on the layer, so only the mean of many is a prediction. A state's shares are as the DFT code divides it among the atoms, and another division would give other shares.", "zero_of_the_shifts": "The blank only adds HfO₂ to HfO₂, which should shift nothing, yet its vacuum step lies 0.21 ± 0.05 V from that of the stack with no layer, for an unknown cause. So the zero of these shifts is unsure by about that much, and those from the blank were mostly more negative than the measured ones.", "threshold_shift_of_all_cells_V": {"mean": -0.811, "standard_error": 0.086, "cells": 125, "mean_from_the_stack_with_no_layer": -0.596}, "r2SCAN": {"vacuum_step_hafnia_less_silica_eV": -0.939, "slab_gap_eV": 3.238, "highest_filled_state_shares": {"Si": 0.0, "O": 0.94, "Hf": 0.06, "Rb": 0.0, "Ge": 0.0}, "lowest_empty_state_shares": {"Si": 0.0, "O": 0.43, "Hf": 0.56, "Rb": 0.0, "Ge": 0.01}, "threshold_shift_V": -1.23, "largest_force_left_eV_per_angstrom": 0.119, "dopants": {"Ge": {"effective_coordination_number": 3.9, "oxygen_bond_angstrom": 1.762, "share_of_its_oxygens_on_Si": 0.0, "share_of_its_oxygens_on_Hf": 1.0}, "Rb": {"effective_coordination_number": 6.86, "oxygen_bond_angstrom": 3.039, "share_of_its_oxygens_on_Si": 0.44, "share_of_its_oxygens_on_Hf": 0.81}}, "Si_O_Si_bridges": 44, "oxygens_on_one_Si": 8, "O_O_bonds": 0}, "structure_from_the_learned_potentials": {"cell_angstrom": [10.5, 10.5, 28.0], "elements": "Si Si O O Si O Si O Si Si O O O O O O Si O O Si O O Si O O O O O Si O O O O Si O O Si Si O O Si O Si Si O O Si Si O O O O O O Si O O O O O O O Si O O Si O Si Si O O Si O O O O O O Hf O Hf O O O Hf O O O O O O O Hf O O Hf O O O Hf O Hf Hf Hf Hf O Hf O Hf Hf O Hf O O O O O Hf O O Hf Hf O O Hf Hf O O O O O O O O O Hf Hf O O O Hf O Hf Hf Rb O O O O O Ge Rb Ge", "tags": "010100001110000111011110010011111110011000011100010101100011100111101110222111122111211111221222111121221221211221212112212121111211122211211112111111111", "positions_angstrom": [[4.026, 0.804, 6.062], [6.923, 1.415, 12.306], [7.85, 9.579, 5.216], [7.612, 6.876, 9.892], [6.425, 9.243, 5.974], [7.815, 1.216, 8.43], [9.622, 6.257, 5.892], [5.628, 2.714, 8.71], [4.613, 7.748, 10.675], [2.692, 2.549, 10.414], [1.186, 5.443, 11.581], [0.784, 2.546, 5.372], [5.471, 4.987, 5.423], [0.204, 5.222, 5.191], [9.85, 6.064, 7.51], [5.162, 7.542, 9.162], [6.608, 1.685, 9.425], [1.848, 10.125, 9.658], [6.724, 6.075, 7.484], [6.356, 6.436, 8.985], [10.291, 4.434, 9.635], [3.645, 3.83, 10.178], [0.283, 4.133, 11.169], [9.876, 7.841, 5.545], [8.093, 5.905, 5.382], [5.658, 0.407, 9.763], [2.8, 4.302, 5.311], [1.184, 4.244, 7.384], [7.393, 7.052, 11.514], [8.164, 0.387, 12.353], [1.671, 6.143, 9.038], [2.246, 2.098, 8.95], [6.503, 2.314, 13.564], [4.744, 4.032, 8.997], [5.736, 5.104, 9.653], [3.598, 0.368, 7.596], [8.024, 10.09, 8.34], [1.808, 6.566, 10.598], [5.811, 7.489, 11.728], [4.524, 2.376, 5.906], [1.084, 0.961, 5.675], [5.212, 10.276, 5.59], [9.383, 9.387, 5.786], [8.785, 9.706, 11.41], [9.637, 3.736, 12.186], [3.529, 1.363, 11.124], [1.238, 4.073, 5.772], [2.177, 0.593, 8.385], [4.113, 4.438, 7.563], [1.92, 1.85, 16.771], [6.049, 7.687, 5.575], [3.359, 6.783, 11.02], [2.629, 0.649, 5.194], [8.224, 9.664, 9.878], [3.519, 1.984, 16.85], [6.734, 9.429, 7.576], [9.28, 9.691, 7.391], [1.032, 0.646, 7.262], [7.044, 2.235, 10.899], [1.391, 2.911, 11.28], [0.94, 7.904, 10.677], [10.432, 10.447, 5.093], [4.257, 4.004, 6.006], [5.584, 0.397, 12.358], [7.57, 5.674, 12.261], [1.266, 9.432, 11.061], [10.336, 10.117, 11.366], [0.467, 5.274, 8.404], [4.662, 0.226, 11.017], [8.371, 8.257, 12.004], [2.07, 9.363, 12.466], [6.55, 6.152, 5.889], [5.546, 9.958, 22.095], [8.012, 8.539, 20.752], [2.996, 10.082, 22.208], [10.088, 5.758, 14.025], [4.826, 9.37, 14.886], [0.343, 1.486, 20.211], [0.377, 1.438, 18.074], [0.019, 10.11, 22.251], [9.848, 1.535, 21.898], [8.544, 6.758, 19.193], [0.201, 8.351, 20.157], [7.192, 5.722, 14.933], [9.615, 4.873, 21.765], [10.172, 8.493, 14.535], [1.191, 3.448, 18.625], [5.527, 4.984, 20.069], [4.327, 5.315, 17.164], [0.09, 5.142, 20.061], [3.107, 6.739, 22.136], [8.036, 4.687, 20.581], [8.559, 4.653, 13.659], [0.611, 3.198, 22.045], [8.48, 6.565, 22.226], [6.767, 10.143, 20.525], [3.27, 0.742, 13.983], [4.172, 2.712, 15.52], [8.656, 3.167, 15.017], [9.191, 4.838, 18.561], [5.575, 1.483, 20.289], [5.744, 9.494, 16.852], [4.251, 8.422, 21.646], [1.941, 3.194, 20.519], [5.092, 1.098, 14.643], [2.764, 8.448, 20.232], [1.652, 10.145, 20.602], [4.423, 0.629, 16.839], [4.303, 1.235, 21.899], [8.044, 1.956, 16.373], [10.385, 8.388, 17.111], [9.673, 8.214, 21.803], [0.42, 6.625, 22.107], [6.999, 9.866, 18.47], [2.841, 4.987, 20.291], [6.497, 2.696, 17.309], [5.828, 1.926, 22.907], [5.476, 4.112, 18.175], [9.524, 10.482, 18.65], [8.698, 3.145, 22.607], [6.977, 6.514, 20.709], [0.412, 6.664, 15.503], [8.086, 1.055, 21.177], [9.224, 2.846, 17.932], [4.37, 5.122, 21.8], [2.284, 8.532, 17.533], [1.833, 6.648, 18.356], [1.669, 10.218, 18.542], [5.583, 8.326, 20.098], [3.527, 3.199, 21.97], [6.833, 0.434, 15.698], [7.422, 7.988, 16.841], [2.256, 7.588, 15.548], [5.599, 6.951, 22.083], [2.781, 1.33, 20.378], [1.734, 6.649, 20.538], [2.437, 4.825, 17.624], [3.734, 3.007, 18.143], [6.059, 4.478, 22.587], [1.707, 9.942, 15.87], [2.876, 9.36, 14.303], [9.843, 0.727, 16.176], [8.785, 8.702, 18.491], [6.888, 2.992, 21.667], [4.51, 5.268, 14.106], [4.088, 9.25, 10.876], [1.491, 4.982, 15.978], [9.423, 5.864, 16.794], [7.205, 5.194, 17.779], [4.192, 8.507, 17.536], [7.657, 6.29, 16.456], [1.066, 2.528, 14.209], [10.455, 9.635, 15.773]]}, "structure_after_r2SCAN": {"cell_angstrom": [10.5, 10.5, 28.0], "elements": "Si Si O O Si O Si O Si Si O O O O O O Si O O Si O O Si O O O O O Si O O O O Si O O Si Si O O Si O Si Si O O Si Si O O O O O O Si O O O O O O O Si O O Si O Si Si O O Si O O O O O O Hf O Hf O O O Hf O O O O O O O Hf O O Hf O O O Hf O Hf Hf Hf Hf O Hf O Hf Hf O Hf O O O O O Hf O O Hf Hf O O Hf Hf O O O O O O O O O Hf Hf O O O Hf O Hf Hf Rb O O O O O Ge Rb Ge", "tags": "010100001110000111011110010011111110011000011100010101100011100111101110222111122111211111221222111121221221211221212112212121111211122211211112111111111", "positions_angstrom": [[4.026, 0.804, 6.062], [7.03, 1.519, 12.25], [7.85, 9.579, 5.216], [7.661, 6.848, 9.905], [6.425, 9.243, 5.974], [7.815, 1.216, 8.43], [9.622, 6.257, 5.892], [5.628, 2.714, 8.71], [4.694, 7.823, 10.658], [2.685, 2.568, 10.398], [1.345, 5.457, 11.549], [0.784, 2.546, 5.372], [5.471, 4.987, 5.423], [0.204, 5.222, 5.191], [9.85, 6.064, 7.51], [5.261, 7.609, 9.157], [6.635, 1.712, 9.412], [1.906, 10.118, 9.654], [6.724, 6.075, 7.484], [6.394, 6.443, 8.991], [10.33, 4.452, 9.672], [3.622, 3.858, 10.143], [0.36, 4.198, 11.205], [9.876, 7.841, 5.545], [8.093, 5.905, 5.382], [5.71, 0.425, 9.761], [2.8, 4.302, 5.311], [1.184, 4.244, 7.384], [7.455, 7.117, 11.513], [8.219, 0.436, 12.302], [1.61, 6.246, 9.032], [2.213, 2.101, 8.947], [6.717, 2.498, 13.466], [4.752, 4.04, 8.994], [5.735, 5.125, 9.645], [3.598, 0.368, 7.596], [8.024, 10.09, 8.34], [1.904, 6.619, 10.588], [5.886, 7.576, 11.726], [4.524, 2.376, 5.906], [1.084, 0.961, 5.675], [5.212, 10.276, 5.59], [9.383, 9.387, 5.786], [8.847, 9.75, 11.385], [9.782, 4.003, 12.349], [3.565, 1.404, 11.073], [1.238, 4.073, 5.772], [2.177, 0.593, 8.385], [4.113, 4.438, 7.563], [2.233, 2.555, 16.825], [6.049, 7.687, 5.575], [3.475, 6.806, 10.935], [2.629, 0.649, 5.194], [8.25, 9.655, 9.869], [3.835, 2.643, 16.951], [6.734, 9.429, 7.576], [9.28, 9.691, 7.391], [1.032, 0.646, 7.262], [7.144, 2.306, 10.83], [1.393, 2.916, 11.293], [1.13, 7.974, 10.902], [10.432, 10.447, 5.093], [4.257, 4.004, 6.006], [5.655, 0.568, 12.333], [7.607, 5.777, 12.34], [1.369, 9.55, 11.127], [10.391, 10.16, 11.319], [0.467, 5.274, 8.404], [4.725, 0.3, 11.025], [8.462, 8.296, 11.998], [2.188, 9.752, 12.513], [6.55, 6.152, 5.889], [5.83, 10.715, 22.142], [8.296, 9.296, 20.8], [3.281, 10.839, 22.255], [10.4, 6.262, 14.02], [5.014, 9.997, 14.994], [0.62, 2.224, 20.252], [0.674, 2.18, 18.107], [0.304, 10.867, 22.298], [10.132, 2.292, 21.945], [8.785, 7.491, 19.215], [0.463, 9.104, 20.192], [7.568, 6.477, 14.916], [9.899, 5.63, 21.812], [10.369, 9.128, 14.606], [1.514, 4.189, 18.666], [5.814, 5.741, 20.117], [4.643, 5.994, 17.189], [0.369, 5.881, 20.101], [3.392, 7.496, 22.183], [8.32, 5.444, 20.628], [8.822, 5.146, 13.76], [0.896, 3.955, 22.092], [8.765, 7.322, 22.273], [7.052, 10.9, 20.572], [3.476, 1.332, 13.98], [4.538, 3.278, 15.595], [8.625, 3.789, 15.194], [9.474, 5.565, 18.602], [5.86, 2.24, 20.336], [5.953, 10.13, 16.987], [4.535, 9.178, 21.694], [2.225, 3.951, 20.566], [5.315, 1.615, 14.68], [3.048, 9.206, 20.279], [1.937, 10.902, 20.649], [4.631, 1.236, 17.032], [4.587, 1.992, 21.946], [8.259, 2.53, 16.593], [10.642, 9.116, 17.182], [9.957, 8.971, 21.85], [0.705, 7.382, 22.154], [7.251, 10.575, 18.534], [3.126, 5.744, 20.339], [6.817, 3.293, 17.655], [6.113, 2.682, 22.954], [5.782, 4.817, 18.272], [9.735, 11.275, 18.616], [8.983, 3.902, 22.654], [7.261, 7.27, 20.756], [0.659, 7.292, 15.456], [8.371, 1.812, 21.224], [9.559, 3.602, 17.978], [4.655, 5.879, 21.848], [2.508, 9.252, 17.571], [2.104, 7.374, 18.406], [1.919, 10.946, 18.591], [5.845, 9.081, 20.144], [3.812, 3.956, 22.017], [7.02, 1.084, 15.856], [7.692, 8.694, 16.896], [2.481, 8.257, 15.552], [5.884, 7.708, 22.13], [3.065, 2.088, 20.425], [2.019, 7.406, 20.585], [2.75, 5.56, 17.674], [4.038, 3.725, 18.195], [6.344, 5.235, 22.634], [1.946, 10.619, 15.885], [3.073, 9.955, 14.319], [10.123, 1.435, 16.166], [9.053, 9.444, 18.537], [7.173, 3.749, 21.714], [4.852, 5.95, 14.268], [4.159, 9.309, 10.932], [1.796, 5.674, 16.032], [9.729, 6.586, 16.824], [7.493, 5.869, 17.752], [4.409, 9.096, 17.598], [7.965, 7.012, 16.473], [1.468, 3.258, 14.295], [10.691, 10.314, 15.809]]}, "run_times": ["melt and quench of 2 cells with the learned potential PET-MAD, 64 runs (153 atoms): 1,929 to 5,661 s each on 4 vCPUs (AMD EPYC, Intel Xeon).", "r²SCAN relaxation, 128 runs (153 atoms): 96 to 841 s each on 16 vCPUs (AMD EPYC, Intel Xeon).", "HSE06 single point, 4 runs (153 atoms): 446 to 728 s each on 16 vCPUs (AMD EPYC, Intel Xeon)."]}